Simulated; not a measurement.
{"formula": "SrFe2As2", "space_group": "I4/mmm", "property": "the optical frequencies, with the atoms that move in each", "method": {"name": "lattice dynamics at Γ, starting from the crystal as relaxed in BLYP", "program": "our DFT code", "run_in": "BLYP", "as_run": ["Our DFT code calculated the vibrations at Γ by perturbation theory in BLYP, for the relaxed crystal, in its magnetic order and averaged over that order's domains."], "in_general": "The harmonic frequencies at the zone centre of the primitive cell are calculated in the ground state's own method and magnetic order, for a metal or an insulator. They leave out the longitudinal shift, anharmonicity and the rest of the zone, so they can't show that a crystal is stable. Against 15 or more crystals' measurements, r²SCAN's and HSE06's highest frequency was typically 2 or 3% off, more if soft. Our DFT code gives the force constants, or VASP the forces on displaced atoms, from which our own scripts take them. The scripts impose the crystal's symmetry and the acoustic sum rule, and find the modes."}, "notes": ["Our DFT code calculated the vibrations at Γ by perturbation theory in BLYP, for the relaxed crystal, in its magnetic order and averaged over that order's domains."], "values": {"lowest_optical_vibration_at_Γ_in_cm⁻¹": 85, "highest_vibration_at_Γ_without_the_longitudinal_shift_in_cm⁻¹": 248}, "structure": {"cell": {"a": 4.027, "c": 12.547}, "sites": [["Sr", "2a", 0, 0, 0], ["Fe", "4d", 0, 0.5, 0.25], ["As", "4e", 0, 0, 0.357]], "relaxed_in": "BLYP", "starting_structure": "a measured one from the Crystallography Open Database"}, "notes_on_the_results": {"notes": ["Optical vibrations at Γ in cm⁻¹, each with the element that has the largest share of its kinetic energy: 85 (×2, 75% Sr), 91 (75% Sr), 100 (×2, 69% As), 170 (100% As), 196 (100% Fe), 234 (×2, 54% Fe), 241 (59% Fe), 248 (×2, 69% Fe).", "Each element's frequency in cm⁻¹, if one of its atoms moved in every primitive cell, all in step, with the other atoms held, as a root mean square over sites and directions: Sr 76, Fe 194 and As 162. The root mean square of all the frequencies at Γ, with the three acoustic ones as zero, is 163 cm⁻¹."]}, "run_times": {"this_calculation": ["Our DFT code, BLYP DFPT Γ-point phonons with their ground state (10 atoms, 432 k-points, spin-polarised): 21 min on 16 vCPUs (AMD EPYC)."]}}